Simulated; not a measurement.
{"formula": "LiAgHgBr4", "space_group": "Imma", "property": "orbital make-up of the electronic states", "method": {"name": "r²SCAN+rVV10, with Löwdin's projections of the states", "program": "our DFT code", "known_error": "In our tests on 61 crystals, our DFT code and VASP agreed within 0.05 eV on a centre and 1 point on a share nine times in ten, but another choice of orbitals often changes a share by 10 to 60% of itself, and typically moves a centre by 0.1 eV, or by 0.3 for an early metal's d and 0.7 for a metal's p."}, "notes": ["Our DFT code projects the states on free atoms' orbitals, made orthogonal by Löwdin's method, and our own script averages over energy, so counts and shares are approximate.", "A shell's centre is the mean energy of the middle 80% of its filled states, over all its element's atoms, and its marks are the means around their 10% and 90% points. Its count includes its share of the bonds, so a formally empty shell has one too.", "Energies are from the valence-band top, and states are counted down to −12 eV, or −17 for Hg 5d and Br 4p. A shell may have gaps between its marks, so its centre is a mean and needn't be a level. Weight in a distant band can pull a mark far out, and the centre too.", "The shares of the highest filled and the lowest empty state are means over any states that are degenerate with them. Those within 0.3 eV can differ, since a flatter band nearby can outweigh that state.", "These states are calculated without spin–orbit coupling, which would split Br 4p and Hg 5d.", "The remaining notes are on the crystal's structure and ground state.", "r²SCAN+rVV10 puts Cu's and Ag's filled d levels too high, so such a compound's gap is typically 1 to 2 eV too narrow, and can close."], "caution": "Some of these results are doubtful; see the notes after them.", "structure": {"cell": {"a": 8.048, "b": 8.205, "c": 11.514}, "sites": [["Li", "4a", 0, 0, 0], ["Ag", "4c", 0.25, 0.25, 0.25], ["Hg", "4e", 0, 0.25, 0.6276], ["Br", "8h", 0, 0.0106, 0.2364], ["Br", "8i", 0.23, 0.25, 0.0037]], "relaxed_in": "r²SCAN+rVV10", "starting_structure": "a calculated one from the Alexandria database"}, "values": {"filled_shells": {"Ag 4d": {"electrons_per_atom": 9.9, "centre_eV": -2.14, "lower_mark_eV": -3.4, "upper_mark_eV": -0.5}, "Hg 5d": {"electrons_per_atom": 10.0, "centre_eV": -6.38, "lower_mark_eV": -6.6, "upper_mark_eV": -4.9}, "Br 4p": {"electrons_per_atom": 5.6, "centre_eV": -2.39, "lower_mark_eV": -4.5, "upper_mark_eV": -0.8}}, "shares_within_0.3_eV_of_the_valence_band_top_percent": {"Br 4p": 60, "Ag 4d": 37, "Hg 5d": 1, "the rest": 1}, "shares_within_0.3_eV_of_the_conduction_band_bottom_percent": {"Br 4p": 23, "Ag 4d": 2, "the rest": 75}, "shares_of_the_highest_filled_state_percent": {"Br 4p": 64, "Ag 4d": 35, "Hg 5d": 1}, "shares_of_the_lowest_empty_state_percent": {"Br 4p": 17, "Ag 4d": 3, "the rest": 80}}, "ground_state": {"method": "r²SCAN+rVV10", "program": "our DFT code", "energy_above_hull_meV_per_atom": 29, "magnetic_order": "none"}, "notes_on_the_results": {"notes": ["The rest of the states lies in shells that aren't named, such as most elements' outer s, or in no orbital, as between the atoms. At the conduction-band bottom it is so large that the named shells are a poor description. Most metals' empty p shells aren't projected on, so their neighbours' counts and shares take in part of that weight."]}, "run_times": {"this_property": ["Our DFT code, r²SCAN+rVV10 single point with density of states (14 atoms, 5×5×5 k-mesh, 10×10×10 k-mesh for the density of states): 67 s on 16 vCPUs (Intel Xeon)."]}}